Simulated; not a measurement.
{"formula": "CdBeTe2", "space_group": "Cm", "property": "Seebeck coefficient against doping and temperature", "of": {"carriers": "electrons"}, "method": {"name": "Boltzmann equation at a constant relaxation time, on HSE06's bands with spin–orbit coupling, as our own script fitted them to its levels and r²SCAN's", "program": "The DFT code and BoltzTraP2 26.3.1", "known_error": "In our only tests with gaps over 1 eV in r²SCAN, on three oxides and TiCoSb, whose gaps reach 2.2 eV, it fell short of all 14 measured coefficients, typically by a third."}, "notes": ["BoltzTraP2 interpolated the bands from 420 k-points that symmetry leaves distinct, and misses further points near the edges by about 2 meV.", "Each mass is that of one parabolic band with as many electrons and the same conductivity or Seebeck coefficient.", "The values without an axis are for grains of all orientations side by side. In so low a symmetry the axes are the conductivity's principal ones, which are found anew at each doping and temperature.", "While one sign of carrier conducts, the coefficient depends on how the relaxation time changes with energy, and not on its length. The second set of values has scattering in proportion to the density of states, which in doped crystals missed measurements by more, nearly always falling short, and sometimes had the wrong sign.", "Doping only moves the Fermi level in the static crystal's bands, which is crude at 10²¹ per cm³. Phonon drag and polarons are left out, and whether the crystal can be so doped or so heated isn't calculated.", "The remaining notes are on the crystal's structure and ground state.", "The gap in r²SCAN+rVV10 is typically 20 to 30% too narrow, by our tests.", "With spin–orbit coupling a gap in r²SCAN+rVV10 is usually too narrow, so it needn't be nearer the real one than the gap without."], "values": {"net_doping_per_cm3": [1e+18, 1e+19, 1e+20, 1e+21], "seebeck_coefficient_microvolt_per_K": {"300 K": [-375, -237, -142, -51], "600 K": [-595, -403, -234, -97], "900 K": [-682, -484, -296, -133]}, "seebeck_coefficient_with_scattering_by_density_of_states_microvolt_per_K": {"300 K": [-224, -55, -3, -22], "600 K": [-389, -198, -58, -43], "900 K": [-493, -298, -128, -60]}, "seebeck_coefficient_by_axis_microvolt_per_K": {"best conducting": {"300 K": [-414, -270, -145, -45], "600 K": [-603, -409, -230, -89], "900 K": [-677, -480, -288, -126]}, "second": {"300 K": [-370, -233, -151, -54], "600 K": [-606, -414, -246, -102], "900 K": [-694, -496, -307, -140]}, "third": {"300 K": [-306, -155, -93, -69], "600 K": [-531, -344, -212, -116], "900 K": [-664, -469, -294, -149]}}, "conductivity_over_relaxation_time_1e18_per_ohm_m_s": {"300 K": [0.12, 1.0, 7.5, 57], "600 K": [0.076, 0.74, 6.8, 55], "900 K": [0.063, 0.63, 6.1, 52]}, "conductivity_over_relaxation_time_by_axis_1e18_per_ohm_m_s": {"best conducting": {"300 K": [0.16, 1.5, 13, 91], "600 K": [0.12, 1.2, 12, 87], "900 K": [0.1, 1.0, 10, 82]}, "second": {"300 K": [0.12, 0.97, 7.0, 64], "600 K": [0.075, 0.74, 6.8, 62], "900 K": [0.066, 0.66, 6.5, 60]}, "third": {"300 K": [0.084, 0.58, 2.1, 16], "600 K": [0.029, 0.27, 1.9, 16], "900 K": [0.02, 0.2, 1.8, 16]}}, "fermi_level_above_the_conduction_band_bottom_eV": {"300 K": [-0.02, 0.04, 0.13, 0.3], "600 K": [-0.17, -0.05, 0.08, 0.29], "900 K": [-0.35, -0.17, 0.02, 0.26]}, "conductivity_mass_in_electron_masses": {"300 K": [0.23, 0.28, 0.37, 0.49], "600 K": [0.37, 0.38, 0.42, 0.51], "900 K": [0.44, 0.45, 0.46, 0.54]}, "seebeck_mass_in_electron_masses": {"300 K": [0.4, 0.61, 1.2, 1.7], "600 K": [1.1, 1.1, 1.4, 1.7], "900 K": [1.4, 1.4, 1.5, 1.7]}, "highest_power_factor_over_relaxation_time_1e10_W_per_m_K2_s": {"300 K": 17, "600 K": 53, "900 K": 93}, "doping_at_that_power_factor_per_cm3": {"300 K": 3e+20, "600 K": 6e+20, "900 K": 9e+20}, "seebeck_coefficient_at_that_power_factor_microvolt_per_K": {"300 K": -91, "600 K": -120, "900 K": -138}, "with_a_coefficient_of_at_least_100_microvolt_per_K": {"highest_power_factor_over_relaxation_time_1e10_W_per_m_K2_s": {"300 K": 17}, "doping_at_that_power_factor_per_cm3": {"300 K": 3e+20}, "seebeck_coefficient_at_that_power_factor_microvolt_per_K": {"300 K": -101}}, "gap_of_these_bands_eV": 2.27}, "structure": {"cell": {"a": 14.109, "b": 4.234, "c": 7.558, "beta": 98.94}, "sites": [["Cd", "2a", 0, 0, 0], ["Cd", "2a", 0.2404, 0, 0.7276], ["Be", "2a", 0.4896, 0, 0.4739], ["Be", "2a", 0.7484, 0, 0.2456], ["Te", "2a", 0.2011, 0, 0.0803], ["Te", "2a", 0.4409, 0, 0.7684], ["Te", "2a", 0.665, 0, 0.5077], ["Te", "2a", 0.9244, 0, 0.3226]], "relaxed_in": "r²SCAN+rVV10", "starting_structure": "a calculated one from the Alexandria database"}, "ground_state": {"method": "r²SCAN+rVV10", "program": "dft", "energy_above_hull_meV_per_atom": 38, "magnetic_order": "none"}, "notes_on_the_results": {"notes": ["The bands are r²SCAN's, corrected by a fit to HSE06's own levels at 43 k-points. Near the edges the fit misses a point that is left out of it by about 4 meV, on average.", "The bands have a gap of 2.27 eV, against a gap of 1.94 eV in r²SCAN with spin–orbit coupling.", "Within 0.3 eV of their bottom, the conduction bands have minima at Γ (one valley), at the zone-boundary point k = (0.5, 0.5, −0.5) (2 valleys, 0.09 eV higher), at Γ (one valley, 0.14 eV higher), at the zone-boundary point k = (1, 0, 0) (one valley, in one spin–orbit branch, 0.18 eV higher) and further off at other points. Here k is in the reciprocal axes of the conventional cell. Valleys with a barrier of under 15 meV between them count as one. Where the coupling parts the spins, a valley that is named for a point may lie beside it.", "The highest power factor is sought among the dopings of 10¹⁷ to 10²¹ per cm³ that give the coefficient the carriers' own sign, and leave the Fermi level within 0.5 eV of the gap. At 300 K its coefficient is under 100 μV/K in size, so the carriers' own conduction of heat would leave a poor thermoelectric.", "The remaining notes are on the crystal's structure and ground state.", "Another structure of this formula, one built by analogy in space group I-42d, lies 20 meV per atom below the crystal."]}, "run_times": {"this_property": ["r²SCAN single point, 2 runs (8 atoms): 9 s (48 k-points) and 23 s (200 k-points) on 4 vCPUs (AMD EPYC).", "r²SCAN single point with band energies, 3 runs (8 atoms, 48 k-points): from 12 s (bands at 15 k-points) to 31 s (bands at 97 k-points) on 4 vCPUs (AMD EPYC), summing to 57 s.", "r²SCAN+SOC single point with band energies, 7 runs (8 atoms, 48 k-points): from 7 s (bands at 5 k-points) to 80 s (bands at 113 k-points) on 16 vCPUs, summing to 4.4 min.", "Gaussian-process model of a hybrid's correction to the bands, 3 runs: 2 to 3 s each on 4 vCPUs (Intel Xeon), summing to 8 s.", "HSE06+SOC single point with band energies, 2 runs (8 atoms, 16 k-points, light settings): 90 s (bands at 16 k-points) and 4.8 min (bands at 20 k-points) on 16 vCPUs.", "BoltzTraP2, band interpolation and Boltzmann transport (8 atoms, 18 bands, 420 irreducible k-points): 31 s on 4 vCPUs (Intel Xeon).", "BoltzTraP2, band interpolation and search for valleys (8 atoms, 18 bands, 420 irreducible k-points): 28 s on 4 vCPUs (Intel Xeon).", "Together these used 3.0 vCPU-hours."]}}